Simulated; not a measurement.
{"material": "amorphous Ge₀.₉Ta₀.₁O₁.₇₆N₀.₂ on GaN", "family": "amorphous insulators on GaN and silicon carbide", "design": {"channel": "GaN", "host": "Ge", "guest": "Ta", "share": 0.1, "nitrogen": 0.1}, "what": "one periodic stack of amorphous Ge₀.₉Ta₀.₁O₁.₇₆N₀.₂ and GaN(0001), with two interfaces", "formula": "Ga120Ta4Ge36H18N128O79", "method": "Quenched from the melt with the learned potential PET-MAD, and partly relaxed in r²SCAN with the channel's inner planes held. The barriers use this stack's line-up, HSE06 edges for the channel, and dielectric-dependent PBE0 edges for the vibrating glass. The channel is two mirrored halves, whose backs are capped with hydrogen and face each other across a gap.", "check_against_measurements": {"summary": "Barriers for holes were compared with 18 photoemission values from three groups, mostly of simple oxides on GaN. A change of insulator within one group's values was 0.63 eV off, against 1.03 eV for predicting no change, but among the metal oxides alone it was hardly better than predicting no change. Barriers for electrons failed the same check (1.6 eV off, no better than no change), and oxynitrides, the interface's own dipole and the other properties are unchecked.", "properties": {"barrier for holes": {"bar": "missed, with an error in a change of 0.63 eV, where 0.5 was allowed and predicting no change gives 1.03", "least_change_taken_as_resolved": "0.65 eV"}}, "failed": {"barrier for electrons": "an error in a change of 1.63 eV, against a bar of 0.50 and 1.60 for predicting no change"}}, "caveats": ["By our own rule, a cell is partly crystallised if its cations' strongest Bragg peak is over half a perfect crystal's. Glassy ones have 0.15 to 0.4 of it, and some lie between.", "The hybrid's gaps of these glasses can miss those of real films by about 2 eV either way. Silica's is 9.9 eV against a measured 8.9 (Afanas'ev and Stesmans, 2000), and MgO's barriers on GaN are 2.3 eV for holes and 0.1 for electrons, against a measured 1.2 and 2.8 (Supardan and colleagues, 2019)."], "caution": "Some of these results are doubtful; see the notes after them.", "quench_ps": 13.8, "partly_crystallised": false, "strongest_bragg_peak_of_the_cations": 0.193, "barriers_ev": {"electrons": 1.188, "holes": 1.414}, "r2scan_gap_at_one_k_point_ev": 1.376, "largest_force_left_ev_angstrom": 0.04, "structure_from_learned_potential": {"lattice_angstrom": [[9.567, 5.524, 0.0], [-9.567, 5.524, 0.0], [0.0, 0.0, 48.734]], "sites_fractional": [["Ga", 0.9919, 0.4978, 0.5787], ["Ga", 0.1687, 0.8357, 0.5737], ["Ga", 0.9994, 0.0049, 0.5767], ["Ga", 0.1601, 0.3243, 0.5777], ["Ga", 0.3284, 0.6684, 0.5732], ["Ga", 0.3363, 0.1664, 0.576], ["Ga", 0.503, 0.504, 0.5763], ["Ga", 0.6549, 0.815, 0.5755], ["Ga", 0.5007, 0.001, 0.5715], ["Ga", 0.6652, 0.3334, 0.5762], ["Ga", 0.8386, 0.6823, 0.5749], ["Ga", 0.8273, 0.1594, 0.5766], ["N", 0.1584, 0.6615, 0.5624], ["N", 0.3348, 0.0014, 0.5611], ["N", 0.1723, 0.1683, 0.5618], ["N", 0.3286, 0.4969, 0.5637], ["N", 0.4982, 0.8321, 0.5615], ["N", 0.5012, 0.336, 0.5631], ["N", 0.6691, 0.662, 0.5603], ["N", 0.8244, 0.9906, 0.5638], ["N", 0.6676, 0.1692, 0.5616], ["N", 0.8316, 0.5064, 0.5645], ["N", 0.0072, 0.8426, 0.5619], ["N", 0.9958, 0.3302, 0.5647], ["Ga", 0.1646, 0.6652, 0.5224], ["Ga", 0.333, 0.0008, 0.5216], ["Ga", 0.1678, 0.1672, 0.5225], ["Ga", 0.3326, 0.4983, 0.5231], ["Ga", 0.5005, 0.833, 0.5216], ["Ga", 0.5002, 0.3338, 0.5229], ["Ga", 0.6668, 0.6657, 0.5215], ["Ga", 0.8323, 0.9987, 0.5232], ["Ga", 0.6678, 0.1679, 0.522], ["Ga", 0.8333, 0.501, 0.5234], ["Ga", 0.0009, 0.8351, 0.5221], ["Ga", 0.0, 0.3332, 0.5237], ["N", 0.0, 0.5, 0.5093], ["N", 0.1667, 0.8333, 0.5093], ["N", 0.0, 0.0, 0.5093], ["N", 0.1667, 0.3333, 0.5093], ["N", 0.3333, 0.6667, 0.5093], ["N", 0.3333, 0.1667, 0.5093], ["N", 0.5, 0.5, 0.5093], ["N", 0.6667, 0.8333, 0.5093], ["N", 0.5, 0.0, 0.5093], ["N", 0.6667, 0.3333, 0.5093], ["N", 0.8333, 0.6667, 0.5093], ["N", 0.8333, 0.1667, 0.5093], ["Ga", 0.0, 0.5, 0.4691], ["Ga", 0.1667, 0.8333, 0.4691], ["Ga", 0.0, 0.0, 0.4691], ["Ga", 0.1667, 0.3333, 0.4691], ["Ga", 0.3333, 0.6667, 0.4691], ["Ga", 0.3333, 0.1667, 0.4691], ["Ga", 0.5, 0.5, 0.4691], ["Ga", 0.6667, 0.8333, 0.4691], ["Ga", 0.5, 0.0, 0.4691], ["Ga", 0.6667, 0.3333, 0.4691], ["Ga", 0.8333, 0.6667, 0.4691], ["Ga", 0.8333, 0.1667, 0.4691], ["N", 0.1667, 0.6667, 0.456], ["N", 0.3333, 1.0, 0.456], ["N", 0.1667, 0.1667, 0.456], ["N", 0.3333, 0.5, 0.456], ["N", 0.5, 0.8333, 0.456], ["N", 0.5, 0.3333, 0.456], ["N", 0.6667, 0.6667, 0.456], ["N", 0.8333, 1.0, 0.456], ["N", 0.6667, 0.1667, 0.456], ["N", 0.8333, 0.5, 0.456], ["N", 0.0, 0.8333, 0.456], ["N", 1.0, 0.3333, 0.456], ["Ga", 0.1667, 0.6667, 0.4158], ["Ga", 0.3333, 1.0, 0.4158], ["Ga", 0.1667, 0.1667, 0.4158], ["Ga", 0.3333, 0.5, 0.4158], ["Ga", 0.5, 0.8333, 0.4158], ["Ga", 0.5, 0.3333, 0.4158], ["Ga", 0.6667, 0.6667, 0.4158], ["Ga", 0.8333, 1.0, 0.4158], ["Ga", 0.6667, 0.1667, 0.4158], ["Ga", 0.8333, 0.5, 0.4158], ["Ga", 0.0, 0.8333, 0.4158], ["Ga", 1.0, 0.3333, 0.4158], ["N", 0.0, 0.5, 0.4027], ["N", 0.1667, 0.8333, 0.4027], ["N", 0.0, 0.0, 0.4027], ["N", 0.1667, 0.3333, 0.4027], ["N", 0.3333, 0.6667, 0.4027], ["N", 0.3333, 0.1667, 0.4027], ["N", 0.5, 0.5, 0.4027], ["N", 0.6667, 0.8333, 0.4027], ["N", 0.5, 0.0, 0.4027], ["N", 0.6667, 0.3333, 0.4027], ["N", 0.8333, 0.6667, 0.4027], ["N", 0.8333, 0.1667, 0.4027], ["Ga", 0.0, 0.5, 0.3626], ["Ga", 0.1667, 0.8333, 0.3626], ["Ga", 0.0, 0.0, 0.3626], ["Ga", 0.1667, 0.3333, 0.3626], ["Ga", 0.3333, 0.6667, 0.3626], ["Ga", 0.3333, 0.1667, 0.3626], ["Ga", 0.5, 0.5, 0.3626], ["Ga", 0.6667, 0.8333, 0.3626], ["Ga", 0.5, 0.0, 0.3626], ["Ga", 0.6667, 0.3333, 0.3626], ["Ga", 0.8333, 0.6667, 0.3626], ["Ga", 0.8333, 0.1667, 0.3626], ["N", 0.1667, 0.6667, 0.3494], ["N", 0.3333, 1.0, 0.3494], ["N", 0.1667, 0.1667, 0.3494], ["N", 0.3333, 0.5, 0.3494], ["N", 0.5, 0.8333, 0.3494], ["N", 0.5, 0.3333, 0.3494], ["N", 0.6667, 0.6667, 0.3494], ["N", 0.8333, 1.0, 0.3494], ["N", 0.6667, 0.1667, 0.3494], ["N", 0.8333, 0.5, 0.3494], ["N", 0.0, 0.8333, 0.3494], ["N", 1.0, 0.3333, 0.3494], ["H", 0.3333, 1.0, 0.3285], ["H", 0.1667, 0.1667, 0.3285], ["H", 0.3333, 0.5, 0.3285], ["H", 0.5, 0.8333, 0.3285], ["H", 0.6667, 0.6667, 0.3285], ["H", 0.6667, 0.1667, 0.3285], ["H", 0.8333, 0.5, 0.3285], ["H", 0.0, 0.8333, 0.3285], ["H", 1.0, 0.3333, 0.3285], ["Ga", 0.0004, 0.499, 0.9998], ["Ga", 0.1712, 0.8419, 0.9972], ["Ga", 0.0074, 0.0012, 0.9983], ["Ga", 0.1707, 0.3345, 0.0009], ["Ga", 0.3382, 0.6666, 0.9984], ["Ga", 0.3394, 0.1708, 0.9998], ["Ga", 0.5033, 0.5013, 0.0025], ["Ga", 0.6702, 0.8312, 0.9991], ["Ga", 0.5105, 0.0079, 0.999], ["Ga", 0.6737, 0.3396, 0.0015], ["Ga", 0.8388, 0.6691, 0.0014], ["Ga", 0.8387, 0.1665, 0.0025], ["N", 0.1716, 0.671, 0.0103], ["N", 0.3411, 0.0035, 0.0121], ["N", 0.1719, 0.1679, 0.0135], ["N", 0.3364, 0.5022, 0.0135], ["N", 0.5035, 0.8352, 0.0117], ["N", 0.5044, 0.3361, 0.0143], ["N", 0.6699, 0.6674, 0.0138], ["N", 0.8368, 0.9967, 0.0128], ["N", 0.6744, 0.172, 0.014], ["N", 0.8397, 0.5046, 0.0146], ["N", 0.0063, 0.8376, 0.0133], ["N", 0.0034, 0.3347, 0.0141], ["Ga", 0.1675, 0.6679, 0.0519], ["Ga", 0.3342, 0.0003, 0.0524], ["Ga", 0.1672, 0.1664, 0.0531], ["Ga", 0.3333, 0.5003, 0.0534], ["Ga", 0.5005, 0.8336, 0.0524], ["Ga", 0.5002, 0.3331, 0.0537], ["Ga", 0.6675, 0.6672, 0.0536], ["Ga", 0.8342, 0.9987, 0.0529], ["Ga", 0.6673, 0.1671, 0.0536], ["Ga", 0.8343, 0.5006, 0.0538], ["Ga", 0.0017, 0.8348, 0.0529], ["Ga", 0.0005, 0.3339, 0.0536], ["N", 0.0, 0.5, 0.0664], ["N", 0.1667, 0.8333, 0.0664], ["N", 0.0, 0.0, 0.0664], ["N", 0.1667, 0.3333, 0.0664], ["N", 0.3333, 0.6667, 0.0664], ["N", 0.3333, 0.1667, 0.0664], ["N", 0.5, 0.5, 0.0664], ["N", 0.6667, 0.8333, 0.0664], ["N", 0.5, 0.0, 0.0664], ["N", 0.6667, 0.3333, 0.0664], ["N", 0.8333, 0.6667, 0.0664], ["N", 0.8333, 0.1667, 0.0664], ["Ga", 0.0, 0.5, 0.1066], ["Ga", 0.1667, 0.8333, 0.1066], ["Ga", 0.0, 0.0, 0.1066], ["Ga", 0.1667, 0.3333, 0.1066], ["Ga", 0.3333, 0.6667, 0.1066], ["Ga", 0.3333, 0.1667, 0.1066], ["Ga", 0.5, 0.5, 0.1066], ["Ga", 0.6667, 0.8333, 0.1066], ["Ga", 0.5, 0.0, 0.1066], ["Ga", 0.6667, 0.3333, 0.1066], ["Ga", 0.8333, 0.6667, 0.1066], ["Ga", 0.8333, 0.1667, 0.1066], ["N", 0.1667, 0.6667, 0.1197], ["N", 0.3333, 1.0, 0.1197], ["N", 0.1667, 0.1667, 0.1197], ["N", 0.3333, 0.5, 0.1197], ["N", 0.5, 0.8333, 0.1197], ["N", 0.5, 0.3333, 0.1197], ["N", 0.6667, 0.6667, 0.1197], ["N", 0.8333, 1.0, 0.1197], ["N", 0.6667, 0.1667, 0.1197], ["N", 0.8333, 0.5, 0.1197], ["N", 0.0, 0.8333, 0.1197], ["N", 1.0, 0.3333, 0.1197], ["Ga", 0.1667, 0.6667, 0.1599], ["Ga", 0.3333, 1.0, 0.1599], ["Ga", 0.1667, 0.1667, 0.1599], ["Ga", 0.3333, 0.5, 0.1599], ["Ga", 0.5, 0.8333, 0.1599], ["Ga", 0.5, 0.3333, 0.1599], ["Ga", 0.6667, 0.6667, 0.1599], ["Ga", 0.8333, 1.0, 0.1599], ["Ga", 0.6667, 0.1667, 0.1599], ["Ga", 0.8333, 0.5, 0.1599], ["Ga", 0.0, 0.8333, 0.1599], ["Ga", 1.0, 0.3333, 0.1599], ["N", 0.0, 0.5, 0.173], ["N", 0.1667, 0.8333, 0.173], ["N", 0.0, 0.0, 0.173], ["N", 0.1667, 0.3333, 0.173], ["N", 0.3333, 0.6667, 0.173], ["N", 0.3333, 0.1667, 0.173], ["N", 0.5, 0.5, 0.173], ["N", 0.6667, 0.8333, 0.173], ["N", 0.5, 0.0, 0.173], ["N", 0.6667, 0.3333, 0.173], ["N", 0.8333, 0.6667, 0.173], ["N", 0.8333, 0.1667, 0.173], ["Ga", 0.0, 0.5, 0.2132], ["Ga", 0.1667, 0.8333, 0.2132], ["Ga", 0.0, 0.0, 0.2132], ["Ga", 0.1667, 0.3333, 0.2132], ["Ga", 0.3333, 0.6667, 0.2132], ["Ga", 0.3333, 0.1667, 0.2132], ["Ga", 0.5, 0.5, 0.2132], ["Ga", 0.6667, 0.8333, 0.2132], ["Ga", 0.5, 0.0, 0.2132], ["Ga", 0.6667, 0.3333, 0.2132], ["Ga", 0.8333, 0.6667, 0.2132], ["Ga", 0.8333, 0.1667, 0.2132], ["N", 0.1667, 0.6667, 0.2263], ["N", 0.3333, 1.0, 0.2263], ["N", 0.1667, 0.1667, 0.2263], ["N", 0.3333, 0.5, 0.2263], ["N", 0.5, 0.8333, 0.2263], ["N", 0.5, 0.3333, 0.2263], ["N", 0.6667, 0.6667, 0.2263], ["N", 0.8333, 1.0, 0.2263], ["N", 0.6667, 0.1667, 0.2263], ["N", 0.8333, 0.5, 0.2263], ["N", 0.0, 0.8333, 0.2263], ["N", 1.0, 0.3333, 0.2263], ["H", 0.3333, 1.0, 0.2472], ["H", 0.1667, 0.1667, 0.2472], ["H", 0.3333, 0.5, 0.2472], ["H", 0.5, 0.8333, 0.2472], ["H", 0.6667, 0.6667, 0.2472], ["H", 0.6667, 0.1667, 0.2472], ["H", 0.8333, 0.5, 0.2472], ["H", 0.0, 0.8333, 0.2472], ["H", 1.0, 0.3333, 0.2472], ["O", 0.9817, 0.7331, 0.6502], ["O", 0.2255, 0.2235, 0.6548], ["O", 0.1828, 0.8844, 0.9605], ["O", 0.6133, 0.1288, 0.6614], ["O", 0.2558, 0.6741, 0.7198], ["O", 0.7837, 0.4711, 0.6672], ["Ge", 0.8293, 0.4163, 0.9429], ["O", 0.2382, 0.6809, 0.7887], ["O", 0.6423, 0.9685, 0.9176], ["Ge", 0.4557, 0.5325, 0.7192], ["Ge", 0.4694, 0.9209, 0.9074], ["O", 0.6951, 0.093, 0.8035], ["Ge", 0.6025, 0.9993, 0.8324], ["O", 0.9954, 0.2545, 0.6535], ["O", 0.4377, 0.627, 0.7469], ["O", 0.9521, 0.9735, 0.6552], ["Ge", 0.5927, 0.2661, 0.8501], ["O", 0.4596, 0.6534, 0.913], ["O", 0.8221, 0.1949, 0.7551], ["O", 0.3669, 0.2064, 0.9627], ["Ge", 0.5216, 0.9574, 0.6742], ["O", 0.784, 0.2643, 0.9231], ["O", 0.4896, 0.2994, 0.6665], ["Ge", 0.8466, 0.7623, 0.8407], ["O", 0.7256, 0.7006, 0.751], ["O", 0.3436, 0.1419, 0.6134], ["N", 0.0306, 0.0314, 0.9597], ["O", 0.3503, 0.8736, 0.6607], ["O", 0.0016, 0.2025, 0.9146], ["Ge", 0.8253, 0.0966, 0.7839], ["O", 0.6642, 0.8045, 0.9612], ["O", 0.4578, 0.4354, 0.8161], ["O", 0.8551, 0.6902, 0.9647], ["O", 0.0433, 0.136, 0.6061], ["O", 0.2195, 0.401, 0.8727], ["Ge", 0.6188, 0.4939, 0.8881], ["O", 0.3267, 0.6947, 0.6132], ["O", 0.5385, 0.7306, 0.7956], ["O", 0.476, 0.0795, 0.908], ["O", 0.7014, 0.2967, 0.7105], ["O", 0.8499, 0.7976, 0.6063], ["Ge", 0.3825, 0.2708, 0.6375], ["O", 0.1519, 0.3349, 0.9638], ["Ge", 0.6984, 0.534, 0.7451], ["Ge", 0.6229, 0.4697, 0.8059], ["O", 0.7789, 0.1291, 0.6133], ["O", 0.847, 0.5132, 0.7446], ["O", 0.8609, 0.5412, 0.9173], ["Ge", 0.0167, 0.1218, 0.8334], ["O", 0.4334, 0.423, 0.6161], ["Ge", 0.6451, 0.1505, 0.6258], ["N", 0.938, 0.4851, 0.8125], ["Ge", 0.9406, 0.5594, 0.6486], ["O", 0.6246, 0.1277, 0.8559], ["Ge", 0.9053, 0.5199, 0.8473], ["Ge", 0.7001, 0.7594, 0.7835], ["O", 0.4576, 0.8341, 0.8771], ["Ge", 0.3921, 0.172, 0.8987], ["Ta", 0.3098, 0.419, 0.837], ["Ge", 0.5552, 0.6566, 0.9431], ["O", 0.8021, 0.935, 0.7741], ["O", 0.3155, 0.7976, 0.9239], ["Ge", 0.4173, 0.7895, 0.7917], ["O", 0.1989, 0.2179, 0.8348], ["Ge", 0.1213, 0.9662, 0.9385], ["O", 0.9773, 0.4748, 0.9629], ["Ge", 0.3882, 0.5633, 0.6228], ["O", 0.5563, 0.044, 0.9626], ["Ge", 0.7012, 0.105, 0.9415], ["Ge", 0.583, 0.7236, 0.6676], ["Ge", 0.0613, 0.4176, 0.6378], ["Ta", 0.0456, 0.3427, 0.8867], ["Ge", 0.2933, 0.6308, 0.9279], ["N", 0.9546, 0.4688, 0.6172], ["O", 0.4919, 0.5158, 0.8702], ["O", 0.5417, 0.6698, 0.6033], ["O", 0.4024, 0.6337, 0.8416], ["O", 0.0807, 0.5418, 0.6633], ["O", 0.4921, 0.9896, 0.6111], ["N", 0.5051, 0.3483, 0.9123], ["O", 0.5918, 0.4283, 0.7709], ["O", 0.5373, 0.7031, 0.7025], ["O", 0.7204, 0.6988, 0.6596], ["Ge", 0.8605, 0.6895, 0.93], ["N", 0.5868, 0.475, 0.714], ["O", 0.0069, 0.4, 0.7114], ["O", 0.4175, 0.5855, 0.6578], ["O", 0.9616, 0.192, 0.8598], ["O", 0.146, 0.4932, 0.9155], ["O", 0.9832, 0.1748, 0.8012], ["O", 0.6195, 0.3135, 0.8153], ["O", 0.5087, 0.4994, 0.9625], ["O", 0.3675, 0.6393, 0.9609], ["O", 0.2028, 0.4296, 0.6164], ["O", 0.6605, 0.887, 0.8442], ["Ta", 0.5401, 0.723, 0.8666], ["O", 0.7274, 0.7273, 0.868], ["Ge", 0.0244, 0.1828, 0.9489], ["O", 0.2713, 0.4207, 0.7154], ["Ge", 0.0545, 0.1421, 0.6419], ["N", 0.6753, 0.366, 0.9635], ["O", 0.222, 0.0821, 0.9113], ["O", 0.6387, 0.294, 0.6136], ["O", 0.8491, 0.1424, 0.9634], ["O", 0.9912, 0.8403, 0.9158], ["Ge", 0.1718, 0.4968, 0.729], ["Ge", 0.4335, 0.7782, 0.7303], ["Ge", 0.5174, 0.3449, 0.9491], ["O", 0.0664, 0.4532, 0.7604], ["O", 0.9489, 0.9405, 0.8328], ["O", 0.4216, 0.206, 0.8631], ["O", 0.9558, 0.699, 0.8517], ["O", 0.9765, 0.4528, 0.8714], ["N", 0.7488, 0.6643, 0.809], ["N", 0.7146, 0.4424, 0.8632], ["Ge", 0.8778, 0.8052, 0.6417], ["O", 0.1925, 0.4404, 0.8128], ["O", 0.1842, 0.8398, 0.6113], ["Ta", 0.8557, 0.3515, 0.7345], ["O", 0.464, 0.8784, 0.7599], ["Ge", 0.6359, 0.3825, 0.6877], ["Ge", 0.0974, 0.5158, 0.7976], ["Ge", 0.3295, 0.85, 0.6255], ["O", 0.5124, 0.9323, 0.7091], ["O", 0.4342, 0.9014, 0.8186], ["O", 0.6805, 0.6308, 0.9185], ["O", 0.6133, 0.8861, 0.6571]]}, "structure_after_r2scan": {"lattice_angstrom": [[9.567, 5.524, 0.0], [-9.567, 5.524, 0.0], [0.0, 0.0, 48.734]], "sites_fractional": [["Ga", 0.9895, 0.4948, 0.5789], ["Ga", 0.1666, 0.8337, 0.5739], ["Ga", 0.9971, 0.0023, 0.5767], ["Ga", 0.1587, 0.324, 0.5772], ["Ga", 0.3265, 0.6665, 0.573], ["Ga", 0.3342, 0.1647, 0.5763], ["Ga", 0.5016, 0.5025, 0.576], ["Ga", 0.6531, 0.8127, 0.5756], ["Ga", 0.4984, 0.9987, 0.5719], ["Ga", 0.6632, 0.3303, 0.5768], ["Ga", 0.8368, 0.6802, 0.5747], ["Ga", 0.8248, 0.1564, 0.577], ["N", 0.1563, 0.6596, 0.5624], ["N", 0.3331, 0.9998, 0.5613], ["N", 0.1704, 0.1675, 0.562], ["N", 0.3274, 0.4959, 0.5634], ["N", 0.4968, 0.8304, 0.5616], ["N", 0.4997, 0.3341, 0.5633], ["N", 0.6676, 0.6608, 0.5601], ["N", 0.8227, 0.9887, 0.5638], ["N", 0.6654, 0.1667, 0.5618], ["N", 0.8293, 0.5039, 0.5646], ["N", 0.0057, 0.8411, 0.5619], ["N", 0.9932, 0.3276, 0.5646], ["Ga", 0.1642, 0.6651, 0.5224], ["Ga", 0.3329, 0.0007, 0.5218], ["Ga", 0.1678, 0.1672, 0.5226], ["Ga", 0.3325, 0.4983, 0.5228], ["Ga", 0.5005, 0.8331, 0.5216], ["Ga", 0.5001, 0.3335, 0.523], ["Ga", 0.6668, 0.6658, 0.5213], ["Ga", 0.8319, 0.9985, 0.5232], ["Ga", 0.6675, 0.1676, 0.5221], ["Ga", 0.8328, 0.5007, 0.5234], ["Ga", 0.0009, 0.8351, 0.5221], ["Ga", 0.9994, 0.3328, 0.5236], ["N", 0.0, 0.5, 0.5093], ["N", 0.1667, 0.8333, 0.5093], ["N", 0.0, 0.0, 0.5093], ["N", 0.1667, 0.3333, 0.5093], ["N", 0.3333, 0.6667, 0.5093], ["N", 0.3333, 0.1667, 0.5093], ["N", 0.5, 0.5, 0.5093], ["N", 0.6667, 0.8333, 0.5093], ["N", 0.5, 0.0, 0.5093], ["N", 0.6667, 0.3333, 0.5093], ["N", 0.8333, 0.6667, 0.5093], ["N", 0.8333, 0.1667, 0.5093], ["Ga", 0.0, 0.5, 0.4691], ["Ga", 0.1667, 0.8333, 0.4691], ["Ga", 0.0, 0.0, 0.4691], ["Ga", 0.1667, 0.3333, 0.4691], ["Ga", 0.3333, 0.6667, 0.4691], ["Ga", 0.3333, 0.1667, 0.4691], ["Ga", 0.5, 0.5, 0.4691], ["Ga", 0.6667, 0.8333, 0.4691], ["Ga", 0.5, 0.0, 0.4691], ["Ga", 0.6667, 0.3333, 0.4691], ["Ga", 0.8333, 0.6667, 0.4691], ["Ga", 0.8333, 0.1667, 0.4691], ["N", 0.1667, 0.6667, 0.456], ["N", 0.3333, 1.0, 0.456], ["N", 0.1667, 0.1667, 0.456], ["N", 0.3333, 0.5, 0.456], ["N", 0.5, 0.8333, 0.456], ["N", 0.5, 0.3333, 0.456], ["N", 0.6667, 0.6667, 0.456], ["N", 0.8333, 1.0, 0.456], ["N", 0.6667, 0.1667, 0.456], ["N", 0.8333, 0.5, 0.456], ["N", 0.0, 0.8333, 0.456], ["N", 1.0, 0.3333, 0.456], ["Ga", 0.1667, 0.6667, 0.4158], ["Ga", 0.3333, 1.0, 0.4158], ["Ga", 0.1667, 0.1667, 0.4158], ["Ga", 0.3333, 0.5, 0.4158], ["Ga", 0.5, 0.8333, 0.4158], ["Ga", 0.5, 0.3333, 0.4158], ["Ga", 0.6667, 0.6667, 0.4158], ["Ga", 0.8333, 1.0, 0.4158], ["Ga", 0.6667, 0.1667, 0.4158], ["Ga", 0.8333, 0.5, 0.4158], ["Ga", 0.0, 0.8333, 0.4158], ["Ga", 1.0, 0.3333, 0.4158], ["N", 0.0, 0.5, 0.4027], ["N", 0.1667, 0.8333, 0.4027], ["N", 0.0, 0.0, 0.4027], ["N", 0.1667, 0.3333, 0.4027], ["N", 0.3333, 0.6667, 0.4027], ["N", 0.3333, 0.1667, 0.4027], ["N", 0.5, 0.5, 0.4027], ["N", 0.6667, 0.8333, 0.4027], ["N", 0.5, 0.0, 0.4027], ["N", 0.6667, 0.3333, 0.4027], ["N", 0.8333, 0.6667, 0.4027], ["N", 0.8333, 0.1667, 0.4027], ["Ga", 0.0, 0.5, 0.3626], ["Ga", 0.1667, 0.8333, 0.3626], ["Ga", 0.0, 0.0, 0.3626], ["Ga", 0.1667, 0.3333, 0.3626], ["Ga", 0.3333, 0.6667, 0.3626], ["Ga", 0.3333, 0.1667, 0.3626], ["Ga", 0.5, 0.5, 0.3626], ["Ga", 0.6667, 0.8333, 0.3626], ["Ga", 0.5, 0.0, 0.3626], ["Ga", 0.6667, 0.3333, 0.3626], ["Ga", 0.8333, 0.6667, 0.3626], ["Ga", 0.8333, 0.1667, 0.3626], ["N", 0.1667, 0.6667, 0.3494], ["N", 0.3333, 1.0, 0.3494], ["N", 0.1667, 0.1667, 0.3494], ["N", 0.3333, 0.5, 0.3494], ["N", 0.5, 0.8333, 0.3494], ["N", 0.5, 0.3333, 0.3494], ["N", 0.6667, 0.6667, 0.3494], ["N", 0.8333, 1.0, 0.3494], ["N", 0.6667, 0.1667, 0.3494], ["N", 0.8333, 0.5, 0.3494], ["N", 0.0, 0.8333, 0.3494], ["N", 1.0, 0.3333, 0.3494], ["H", 0.3333, 1.0, 0.3285], ["H", 0.1667, 0.1667, 0.3285], ["H", 0.3333, 0.5, 0.3285], ["H", 0.5, 0.8333, 0.3285], ["H", 0.6667, 0.6667, 0.3285], ["H", 0.6667, 0.1667, 0.3285], ["H", 0.8333, 0.5, 0.3285], ["H", 0.0, 0.8333, 0.3285], ["H", 1.0, 0.3333, 0.3285], ["Ga", 0.9971, 0.4983, 0.9997], ["Ga", 0.1683, 0.8417, 0.9973], ["Ga", 0.0041, 0.0007, 0.9988], ["Ga", 0.168, 0.3338, 0.0007], ["Ga", 0.3353, 0.6659, 0.9988], ["Ga", 0.3368, 0.1702, 0.9998], ["Ga", 0.5009, 0.5006, 0.0027], ["Ga", 0.6672, 0.8307, 0.999], ["Ga", 0.5076, 0.0072, 0.9991], ["Ga", 0.6707, 0.3393, 0.0013], ["Ga", 0.8362, 0.6691, 0.0016], ["Ga", 0.8352, 0.166, 0.0026], ["N", 0.1687, 0.6703, 0.0102], ["N", 0.3386, 0.003, 0.0121], ["N", 0.1698, 0.1678, 0.0135], ["N", 0.3339, 0.5013, 0.0135], ["N", 0.501, 0.8348, 0.0118], ["N", 0.5022, 0.3356, 0.0143], ["N", 0.6675, 0.6673, 0.0138], ["N", 0.8338, 0.9965, 0.0129], ["N", 0.6718, 0.1718, 0.0139], ["N", 0.8368, 0.5041, 0.0145], ["N", 0.0037, 0.837, 0.0134], ["N", 0.0009, 0.3343, 0.014], ["Ga", 0.167, 0.6678, 0.0519], ["Ga", 0.3339, 0.0003, 0.0524], ["Ga", 0.1671, 0.1666, 0.0531], ["Ga", 0.3329, 0.5, 0.0535], ["Ga", 0.5002, 0.8337, 0.0524], ["Ga", 0.4999, 0.3331, 0.0538], ["Ga", 0.6672, 0.6672, 0.0536], ["Ga", 0.8337, 0.9986, 0.053], ["Ga", 0.667, 0.1672, 0.0536], ["Ga", 0.8339, 0.5005, 0.0537], ["Ga", 0.0013, 0.8346, 0.053], ["Ga", 0.0002, 0.3339, 0.0536], ["N", 0.0, 0.5, 0.0664], ["N", 0.1667, 0.8333, 0.0664], ["N", 0.0, 0.0, 0.0664], ["N", 0.1667, 0.3333, 0.0664], ["N", 0.3333, 0.6667, 0.0664], ["N", 0.3333, 0.1667, 0.0664], ["N", 0.5, 0.5, 0.0664], ["N", 0.6667, 0.8333, 0.0664], ["N", 0.5, 0.0, 0.0664], ["N", 0.6667, 0.3333, 0.0664], ["N", 0.8333, 0.6667, 0.0664], ["N", 0.8333, 0.1667, 0.0664], ["Ga", 0.0, 0.5, 0.1066], ["Ga", 0.1667, 0.8333, 0.1066], ["Ga", 0.0, 0.0, 0.1066], ["Ga", 0.1667, 0.3333, 0.1066], ["Ga", 0.3333, 0.6667, 0.1066], ["Ga", 0.3333, 0.1667, 0.1066], ["Ga", 0.5, 0.5, 0.1066], ["Ga", 0.6667, 0.8333, 0.1066], ["Ga", 0.5, 0.0, 0.1066], ["Ga", 0.6667, 0.3333, 0.1066], ["Ga", 0.8333, 0.6667, 0.1066], ["Ga", 0.8333, 0.1667, 0.1066], ["N", 0.1667, 0.6667, 0.1197], ["N", 0.3333, 1.0, 0.1197], ["N", 0.1667, 0.1667, 0.1197], ["N", 0.3333, 0.5, 0.1197], ["N", 0.5, 0.8333, 0.1197], ["N", 0.5, 0.3333, 0.1197], ["N", 0.6667, 0.6667, 0.1197], ["N", 0.8333, 1.0, 0.1197], ["N", 0.6667, 0.1667, 0.1197], ["N", 0.8333, 0.5, 0.1197], ["N", 0.0, 0.8333, 0.1197], ["N", 1.0, 0.3333, 0.1197], ["Ga", 0.1667, 0.6667, 0.1599], ["Ga", 0.3333, 1.0, 0.1599], ["Ga", 0.1667, 0.1667, 0.1599], ["Ga", 0.3333, 0.5, 0.1599], ["Ga", 0.5, 0.8333, 0.1599], ["Ga", 0.5, 0.3333, 0.1599], ["Ga", 0.6667, 0.6667, 0.1599], ["Ga", 0.8333, 1.0, 0.1599], ["Ga", 0.6667, 0.1667, 0.1599], ["Ga", 0.8333, 0.5, 0.1599], ["Ga", 0.0, 0.8333, 0.1599], ["Ga", 1.0, 0.3333, 0.1599], ["N", 0.0, 0.5, 0.173], ["N", 0.1667, 0.8333, 0.173], ["N", 0.0, 0.0, 0.173], ["N", 0.1667, 0.3333, 0.173], ["N", 0.3333, 0.6667, 0.173], ["N", 0.3333, 0.1667, 0.173], ["N", 0.5, 0.5, 0.173], ["N", 0.6667, 0.8333, 0.173], ["N", 0.5, 0.0, 0.173], ["N", 0.6667, 0.3333, 0.173], ["N", 0.8333, 0.6667, 0.173], ["N", 0.8333, 0.1667, 0.173], ["Ga", 0.0, 0.5, 0.2132], ["Ga", 0.1667, 0.8333, 0.2132], ["Ga", 0.0, 0.0, 0.2132], ["Ga", 0.1667, 0.3333, 0.2132], ["Ga", 0.3333, 0.6667, 0.2132], ["Ga", 0.3333, 0.1667, 0.2132], ["Ga", 0.5, 0.5, 0.2132], ["Ga", 0.6667, 0.8333, 0.2132], ["Ga", 0.5, 0.0, 0.2132], ["Ga", 0.6667, 0.3333, 0.2132], ["Ga", 0.8333, 0.6667, 0.2132], ["Ga", 0.8333, 0.1667, 0.2132], ["N", 0.1667, 0.6667, 0.2263], ["N", 0.3333, 1.0, 0.2263], ["N", 0.1667, 0.1667, 0.2263], ["N", 0.3333, 0.5, 0.2263], ["N", 0.5, 0.8333, 0.2263], ["N", 0.5, 0.3333, 0.2263], ["N", 0.6667, 0.6667, 0.2263], ["N", 0.8333, 1.0, 0.2263], ["N", 0.6667, 0.1667, 0.2263], ["N", 0.8333, 0.5, 0.2263], ["N", 0.0, 0.8333, 0.2263], ["N", 1.0, 0.3333, 0.2263], ["H", 0.3333, 1.0, 0.2472], ["H", 0.1667, 0.1667, 0.2472], ["H", 0.3333, 0.5, 0.2472], ["H", 0.5, 0.8333, 0.2472], ["H", 0.6667, 0.6667, 0.2472], ["H", 0.6667, 0.1667, 0.2472], ["H", 0.8333, 0.5, 0.2472], ["H", 0.0, 0.8333, 0.2472], ["H", 1.0, 0.3333, 0.2472], ["O", 0.9749, 0.7234, 0.6502], ["O", 0.2179, 0.2127, 0.6551], ["O", 0.1734, 0.8826, 0.9607], ["O", 0.6051, 0.1173, 0.662], ["O", 0.2411, 0.6682, 0.7223], ["O", 0.7759, 0.4616, 0.6674], ["Ge", 0.8232, 0.4167, 0.9426], ["O", 0.2187, 0.6701, 0.7896], ["O", 0.6295, 0.9679, 0.917], ["Ge", 0.4534, 0.537, 0.72], ["Ge", 0.4532, 0.9169, 0.9088], ["O", 0.6725, 0.08, 0.8054], ["Ge", 0.5816, 0.989, 0.8347], ["O", 0.9894, 0.2449, 0.6537], ["O", 0.4478, 0.6438, 0.7469], ["O", 0.944, 0.9623, 0.6558], ["Ge", 0.5711, 0.2569, 0.8504], ["O", 0.443, 0.6469, 0.9133], ["O", 0.8023, 0.1846, 0.7567], ["O", 0.3609, 0.2047, 0.9627], ["Ge", 0.514, 0.9451, 0.6748], ["O", 0.7818, 0.2647, 0.9226], ["O", 0.4845, 0.2961, 0.6666], ["Ge", 0.821, 0.7499, 0.842], ["O", 0.7191, 0.6938, 0.7528], ["O", 0.3384, 0.1359, 0.6136], ["N", 0.0198, 0.0274, 0.9601], ["O", 0.3429, 0.8619, 0.661], ["O", 0.9887, 0.193, 0.9149], ["Ge", 0.8019, 0.0841, 0.7855], ["O", 0.6522, 0.8022, 0.9612], ["O", 0.4319, 0.4246, 0.8168], ["O", 0.8444, 0.6853, 0.9649], ["O", 0.036, 0.125, 0.6066], ["O", 0.1934, 0.3912, 0.8735], ["Ge", 0.6043, 0.4971, 0.8874], ["O", 0.3216, 0.6882, 0.6128], ["O", 0.5181, 0.7244, 0.797], ["O", 0.4592, 0.0753, 0.9093], ["O", 0.6917, 0.2912, 0.7109], ["O", 0.846, 0.7911, 0.6061], ["Ge", 0.3758, 0.264, 0.6379], ["O", 0.1445, 0.3317, 0.9637], ["Ge", 0.685, 0.5247, 0.7469], ["Ge", 0.5981, 0.4588, 0.8074], ["O", 0.773, 0.1228, 0.6135], ["O", 0.8305, 0.4993, 0.7471], ["O", 0.8469, 0.5392, 0.917], ["Ge", 0.9918, 0.1112, 0.8353], ["O", 0.4235, 0.4136, 0.6159], ["Ge", 0.6389, 0.1429, 0.6265], ["N", 0.9176, 0.4793, 0.8133], ["Ge", 0.9329, 0.5493, 0.649], ["O", 0.6062, 0.1212, 0.8574], ["Ge", 0.8833, 0.5114, 0.8479], ["Ge", 0.6778, 0.749, 0.7842], ["O", 0.4334, 0.8258, 0.8784], ["Ge", 0.378, 0.1699, 0.8994], ["Ta", 0.2854, 0.4074, 0.8384], ["Ge", 0.5408, 0.6526, 0.9437], ["O", 0.7757, 0.924, 0.7741], ["O", 0.3025, 0.7921, 0.926], ["Ge", 0.3959, 0.7828, 0.7939], ["O", 0.174, 0.2058, 0.8364], ["Ge", 0.1094, 0.9623, 0.9389], ["O", 0.9708, 0.4762, 0.9627], ["Ge", 0.3794, 0.5539, 0.6221], ["O", 0.5492, 0.0413, 0.9625], ["Ge", 0.6935, 0.1042, 0.9411], ["Ge", 0.5744, 0.711, 0.6663], ["Ge", 0.0523, 0.4066, 0.6377], ["Ta", 0.0206, 0.3337, 0.8879], ["Ge", 0.2769, 0.6234, 0.9287], ["N", 0.9478, 0.4608, 0.6172], ["O", 0.4629, 0.5029, 0.8709], ["O", 0.536, 0.6616, 0.6031], ["O", 0.3728, 0.6241, 0.8425], ["O", 0.0727, 0.5302, 0.6635], ["O", 0.4867, 0.9826, 0.6114], ["N", 0.4953, 0.3472, 0.912], ["O", 0.568, 0.4233, 0.772], ["O", 0.537, 0.6951, 0.7008], ["O", 0.7097, 0.6841, 0.6574], ["Ge", 0.8464, 0.687, 0.9302], ["N", 0.5788, 0.4699, 0.7151], ["O", 0.9962, 0.393, 0.7126], ["O", 0.4063, 0.5759, 0.657], ["O", 0.9343, 0.1821, 0.861], ["O", 0.1272, 0.4882, 0.9162], ["O", 0.9594, 0.1605, 0.8027], ["O", 0.5901, 0.2985, 0.8153], ["O", 0.5016, 0.4966, 0.9628], ["O", 0.3577, 0.6324, 0.961], ["O", 0.1936, 0.4211, 0.6156], ["O", 0.6383, 0.8749, 0.8464], ["Ta", 0.5099, 0.7099, 0.8676], ["O", 0.6978, 0.7039, 0.8695], ["Ge", 0.015, 0.1791, 0.9492], ["O", 0.2675, 0.4233, 0.719], ["Ge", 0.0468, 0.1307, 0.6423], ["N", 0.6682, 0.3615, 0.9631], ["O", 0.2081, 0.0812, 0.912], ["O", 0.6327, 0.2862, 0.614], ["O", 0.8407, 0.1417, 0.9635], ["O", 0.9787, 0.8375, 0.916], ["Ge", 0.1579, 0.49, 0.7309], ["Ge", 0.4166, 0.7793, 0.7332], ["Ge", 0.5107, 0.3435, 0.9488], ["O", 0.0489, 0.4429, 0.7618], ["O", 0.921, 0.9291, 0.835], ["O", 0.4005, 0.1966, 0.8635], ["O", 0.9333, 0.6906, 0.8529], ["O", 0.9534, 0.445, 0.8723], ["N", 0.7218, 0.6539, 0.8106], ["N", 0.6918, 0.4362, 0.862], ["Ge", 0.8713, 0.7954, 0.6415], ["O", 0.1675, 0.4278, 0.814], ["O", 0.1795, 0.834, 0.6115], ["Ta", 0.8431, 0.3419, 0.7358], ["O", 0.44, 0.8771, 0.7625], ["Ge", 0.6283, 0.3797, 0.6887], ["Ge", 0.0759, 0.5068, 0.7993], ["Ge", 0.3239, 0.8423, 0.6258], ["O", 0.5022, 0.923, 0.7099], ["O", 0.4125, 0.8927, 0.8211], ["O", 0.666, 0.6281, 0.9193], ["O", 0.6043, 0.8751, 0.6568]]}, "definitions": "The barrier for holes is the channel's valence edge less the insulator's, and that for electrons is the insulator's conduction edge less the channel's. By our own rule, the glass's valence edge passes over one filled level for every 20 anions, which in oxides usually puts it 0.2 to 0.7 eV under the highest, and with nitrogen can put it further. Its conduction edge passes over up to as many empty levels that are spread over fewer than ten atoms.", "notes_on_the_results": {"known_limit": "Against 12 measured cases on GaN and SiC, ten of this method's conduction edges were within about 0.8 eV, as often high as low. MgO's was about 3 eV too low, and that of an oxide of Al and Ti 1.5 eV too high. So a change in the barrier for electrons between insulators was no better than predicting none. "}, "run_times": ["r²SCAN and HSE06 on the channel's crystal (4 atoms): 11 s on 16 vCPUs (Intel Xeon).", "melt, quench and vibrations of the glass with PET-MAD, 6 runs (115 atoms): 1,172 to 1,412 s each on 4 vCPUs (Intel Xeon).", "r²SCAN relaxation of the glass in the DFT code, 6 runs (115 atoms): 197 to 1,191 s each on 16 vCPUs (AMD EPYC, Intel Xeon).", "levels of the glass in the DFT code, once with HSE06 and twice with dielectric-dependent PBE0, 6 runs (115 atoms): 576 to 759 s each on 16 vCPUs (Intel Xeon).", "melt and quench of the insulator on the channel with PET-MAD, 10 runs (295 atoms): 1,053 to 1,930 s each on 16 vCPUs (AMD EPYC, Intel Xeon).", "r²SCAN relaxation of the stack in the DFT code, 10 runs (385 atoms): 405 to 1,532 s each on 16 vCPUs (AMD EPYC, Intel Xeon)."]}